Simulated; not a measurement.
{"formula": "Sr3Cu2O5", "space_group": "Immm", "property": "relaxed structure and formation energy", "method": {"name": "r²SCAN", "program": "dft", "known_error": "On oxides and halides in our tests, it missed measured formation enthalpies by 0.07 eV per atom and volumes by 1% on average. Its competing phases and elements may have used one too. Put on one zero, their energies agreed within 0.13 meV per atom in nine of ten, but about one magnetic run in fifty ended in another state."}, "notes": ["A learned potential took the relaxation's first steps, and DFT finished it. No distortion of lower symmetry was looked for, except any that an order of spins or orbitals brings, so the crystal may be unstable against one.", "The hull is built from a list of measured and predicted phases of these elements, in the same method. Most of those were relaxed by a learned potential and then loosely by DFT, which in a few left the potential's cell as it was.", "In our tests the cohesive energies of 22 transition metals missed by 0.4 eV per atom on average, and a compound carries its elements' errors in proportion.", "A label such as Sr1 counts that element's sites, in the structure's order.", "The formation energy is relative to fcc Sr (ferromagnetic in r²SCAN, unlike the real metal; the moments lower that metal by about 8 meV per Sr atom), fcc Cu and O₂ molecules.", "Our list of phases has no other structure of this formula, so none was compared.", "Its gap is called direct or indirect in the zone of the magnetic cell, which is twice as large as the crystal's primitive cell and folds its bands.", "r²SCAN can choose the wrong magnetic order, or give one to a crystal that really has none."], "caution": "Some of these results are doubtful; see the notes after them.", "structure": {"cell": {"a": 3.483, "b": 3.917, "c": 20.451}, "sites": [["Sr", "2a", 0, 0, 0], ["Sr", "4i", 0, 0, 0.186], ["Cu", "4i", 0, 0, 0.4043], ["O", "2c", 0.5, 0.5, 0], ["O", "4i", 0, 0, 0.3091], ["O", "4j", 0.5, 0, 0.0954]], "relaxed_in": "r²SCAN", "before_relaxation": {"source": "a calculated one, made by putting other elements into a structure from the Materials Project or the Crystallography Open Database and relaxing it with the learned potential PET-OMat", "space_group": "Immm", "cell": {"a": 3.52, "b": 3.955, "c": 20.582}, "sites": [["Sr", "2a", 0, 0, 0], ["Sr", "4i", 0, 0, 0.1858], ["Cu", "4i", 0, 0, 0.4042], ["O", "2c", 0.5, 0.5, 0], ["O", "4i", 0, 0, 0.3086], ["O", "4j", 0.5, 0, 0.0957]]}}, "values": {"formation_energy_eV_per_atom": -2.163, "energy_above_hull_meV_per_atom": 3, "cohesive_energy_eV_per_atom": 4.9, "band_gap_eV": 0.94, "gap_is_direct": false, "least_direct_gap_eV": 1.22, "density_g_per_cm3": 5.59, "volume_Å3_per_atom": 13.95, "magnetic_order": "antiferromagnetic", "kind_of_order_is_decided_in_this_method": true, "net_moment_μB_per_formula_unit": 0.0, "dimensions_of_bonding": 3, "is_polar": false, "nearest_neighbours_Å": {"Cu–O": 1.95, "Sr–O": 2.52}, "neighbours": {"Sr1": "8 O (4 at 2.61 and 4 at 2.62 Å) [distorted SrO₈ cube]", "Sr2": "7 O (1 at 2.52, 2 at 2.54 and 4 at 2.62 Å)", "Cu": "4 O (1 at 1.95 and 3 at 1.96 Å) [CuO₄ square]", "O1": "2 Cu at 1.96 Å (180° apart) and 4 Sr at 2.62 Å", "O2": "1 Cu at 1.95 Å and 5 Sr (1 at 2.52 and 4 at 2.62 Å)", "O3": "2 Cu at 1.96 Å (180° apart) and 4 Sr (2 at 2.54 and 2 at 2.61 Å)"}, "shortest_distances_of_other_pairs_Å": {"Sr–Cu": 3.21, "Sr–Sr": 3.48, "Cu–Cu": 3.48}, "lowest_mixture_of_other_formulas": [{"formula": "Sr2CuO3", "space_group": "Immm", "share_of_atoms": 0.6, "formation_energy_eV_per_atom": -2.317, "structure_is_from": "the Materials Project"}, {"formula": "SrCuO2", "space_group": "Cmcm", "share_of_atoms": 0.4, "formation_energy_eV_per_atom": -1.941, "structure_is_from": "the Materials Project"}], "energy_above_that_mixture_meV_per_atom": 3}, "notes_on_the_results": {"notes": ["Through its 8 O, Sr1 shares faces with 2 Sr, edges with 4 Sr and 8 Cu, and corners with 8 Sr. Through its 7 O, Sr2 shares faces with 2 Sr, edges with 7 Sr and 4 Cu, and corners with 6 Sr and 1 Cu. Through its 4 O, Cu shares edges with 8 Sr, and corners with 1 Sr and 3 Cu (Cu–O–Cu 180°).", "Without a U, the gap in r²SCAN of a compound with moments on an open d shell can be several times too narrow."]}, "run_times": {"relaxation_and_ground_state": ["r²SCAN single point, 8 runs (10 atoms): from 7 s (200 k-points, light settings) to 17 s (675 k-points) on 4 vCPUs (AMD EPYC), summing to 94 s.", "r²SCAN single point, 11 runs (spin-polarised): from 9 s (20 atoms, 100 k-points, light settings) to 38 s (40 atoms, 100 k-points, light settings) on 16 vCPUs, summing to 2.9 min.", "r²SCAN relaxation, 6 runs: from 9 s (10 atoms, 288 k-points, 5 steps) to 43 s (20 atoms, 196 k-points, spin-polarised, 6 steps) on 16 vCPUs, summing to 2.1 min.", "r²SCAN single point with band energies, 3 runs (20 atoms, 196 k-points, spin-polarised): from 65 s (bands at 45 k-points) to 1.9 min (bands at 149 k-points) on 16 vCPUs (AMD EPYC), summing to 4.3 min.", "Together these used 2.6 vCPU-hours."]}}